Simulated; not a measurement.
{"formula": "C13H20ClGaN2O2", "space_group": "P-1", "property": "spin–orbit splittings at the band edges", "method": {"name": "r²SCAN with spin–orbit coupling", "program": "dft", "known_error": "In our tests on 11 semiconductors with no atom heavier than tellurium, r²SCAN's split-off energies were typically 5% under the measured ones (in Carrier and Wei, arXiv:cond-mat/0403409), while its gaps are usually too narrow, and its spin splittings have had only one test against measurement (Sakano et al., arXiv:1205.3005)."}, "notes": ["The bands, and so the gap, were made self-consistent with spin–orbit coupling, with no atom moved.", "The crystal has an inversion, which with time reversal keeps every level twofold, so no band's spins are split.", "Coordinates of k are in the reciprocal axes of the conventional cell.", "The remaining notes are on the crystal's structure and ground state.", "In a crystal of molecules, the gap in r²SCAN+rVV10 was typically 35 to 45% narrower than by G₀W₀ in our tests."], "values": {"r²SCAN_gap_without_the_coupling_eV": 3.15, "r²SCAN_gap_with_the_coupling_eV": 3.15, "valence_top_at": "zone-boundary point k = (0, 0.5, 0)", "conduction_bottom_at": "zone-boundary point k = (0, 0.5, 0.5)", "valence_spin_splitting_meV": 0, "valence_spin_splitting_coefficient_α_eV_Å": 0, "conduction_spin_splitting_meV": 0, "conduction_spin_splitting_coefficient_α_eV_Å": 0}, "structure": {"cell": {"a": 7.332, "b": 8.527, "c": 12.26, "alpha": 72.42, "beta": 75.76, "gamma": 76.01}, "sites": [["N", "2i", 0.0917, 0.2995, 0.1275], ["N", "2i", 0.145, 0.4287, 0.3018], ["H", "2i", 0.0738, 0.0483, 0.8395], ["H", "2i", 0.1075, 0.2522, 0.588], ["H", "2i", 0.0983, 0.6196, 0.0733], ["H", "2i", 0.1335, 0.9041, 0.3182], ["H", "2i", 0.1965, 1.0029, 0.409], ["H", "2i", 0.2192, 0.9412, 0.0469], ["H", "2i", 0.2354, 0.6603, 0.2243], ["H", "2i", 0.2753, 0.3922, 0.9724], ["H", "2i", 0.2954, 0.1317, 0.9643], ["H", "2i", 0.3432, 0.8183, 0.3812], ["H", "2i", 0.3442, 0.6135, 0.0255], ["H", "2i", 0.3408, 0.3961, 0.5273], ["H", "2i", 0.3726, 0.0261, 0.0969], ["H", "2i", 0.3628, 0.5518, 0.3929], ["H", "2i", 0.391, 0.2949, 0.0924], ["H", "2i", 0.4108, 0.0382, 0.7649], ["H", "2i", 0.4174, 0.4836, 0.216], ["H", "2i", 0.4204, 0.9783, 0.6377], ["H", "2i", 0.4421, 0.154, 0.2599], ["H", "2i", 0.4829, 0.3473, 0.3976], ["Ga", "2i", 0.0784, 0.6152, 0.7433], ["C", "2i", 0.0689, 0.2797, 0.5035], ["C", "2i", 0.0814, 0.1522, 0.1163], ["C", "2i", 0.0846, 0.7824, 0.5017], ["C", "2i", 0.0832, 0.9215, 0.8352], ["C", "2i", 0.1815, 0.3783, 0.4083], ["C", "2i", 0.1944, 0.8828, 0.395], ["C", "2i", 0.2382, 0.5457, 0.0892], ["C", "2i", 0.2513, 0.0565, 0.0524], ["C", "2i", 0.2577, 0.8404, 0.7856], ["C", "2i", 0.2599, 0.3764, 0.066], ["C", "2i", 0.2671, 0.5343, 0.2103], ["C", "2i", 0.3503, 0.4214, 0.4338], ["C", "2i", 0.4218, 0.9312, 0.7313], ["O", "2i", 0.1477, 0.7624, 0.596], ["O", "2i", 0.2882, 0.6876, 0.7801], ["Cl", "2i", 0.2478, 0.3545, 0.7635]], "relaxed_in": "r²SCAN+rVV10", "starting_structure": "a measured one from the Crystallography Open Database"}, "ground_state": {"method": "r²SCAN+rVV10", "program": "dft", "energy_above_hull_meV_per_atom": 148, "magnetic_order": "none"}, "notes_on_the_results": {"notes": ["Without the coupling, neither edge is a threefold level that lies clear of the other bands, so no split-off energy is given.", "The remaining notes are on the crystal's structure and ground state.", "Its volume ends 5% smaller than in the measured structure from which it began. The calculation leaves out thermal and zero-point expansion."]}, "run_times": {"this_property": ["r²SCAN single point, 2 runs (78 atoms): 12 s (18 k-points) and 40 s (60 k-points) on 16 vCPUs (Intel Xeon).", "r²SCAN single point with band energies, 3 runs (78 atoms, 18 k-points): from 31 s (bands at 45 k-points) to 78 s (bands at 95 k-points) on 16 vCPUs (Intel Xeon), summing to 2.4 min.", "r²SCAN+SOC single point with band energies (78 atoms, 18 k-points, with a search for the band edges over many further k-points): 29 s on 16 vCPUs (AMD EPYC).", "Together these used 60 vCPU-minutes."]}}